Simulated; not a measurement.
{"formula": "Fr2BaP2O6", "space_group": "R-3m", "property": "refractive index and optical absorption", "method": {"name": "r²SCAN by independent particles, moved to HSE06's gap, without excitons, local fields, phonons or spin–orbit coupling", "program": "dft", "known_error": "In our tests on 54 crystals with direct gaps over 1.2 eV, it missed the refractive index measured below the gap by 3% on average, while Abbe numbers were about a quarter too high, and absorption near the edge was often only half the measured."}, "notes": ["The remaining notes are on the crystal's structure and ground state.", "Nearly all the compounds of Fr from which the hull is built are copies of like elements' compounds, so a missing competing phase is likelier than usual.", "The gap in r²SCAN is typically 20 to 30% too narrow, by our tests."], "structure": {"cell": {"a": 6.41, "c": 18.139}, "sites": [["Fr", "6c", 0, 0, 0.2307], ["Ba", "3a", 0, 0, 0], ["P", "6c", 0, 0, 0.4393], ["O", "18h", 0.1326, 0.8674, 0.5853]], "relaxed_in": "r²SCAN", "starting_structure": "a guess, made by putting other elements into another crystal's structure, with its cell estimated from like compounds, by learned potentials and a fit to DFT's volumes"}, "values": {"refractive_index_at_long_wavelengths": 1.73, "electronic_permittivity": 2.99, "refractive_index_at_589_nm": 1.75, "birefringence_at_long_wavelengths": 0.005, "birefringence_at_589_nm": 0.004, "abbe_number": 54, "onset_of_direct_absorption_at_1_per_μm_eV": 6.27, "onset_above_band_gap_eV": 0.6, "onset_of_direct_absorption_at_10_per_μm_eV": 6.78, "direct_absorption_at_589_nm_per_μm": 0, "efficiency_of_an_ideal_solar_cell_0.5_μm_thick_by_direct_absorption_percent": 0.0}, "ground_state": {"method": "r²SCAN", "program": "dft", "energy_above_hull_meV_per_atom": 9, "magnetic_order": "none"}, "notes_on_the_results": {"notes": ["Every transition is moved up by 0.75 eV, which makes the least direct gap 6.01 eV, as in HSE06. The band gap in HSE06 is 5.67 eV, and without phonons nothing is absorbed between the two.", "The transition across r²SCAN's least direct gap, at Γ, is forbidden or nearly so: its Kane energy 2|p|²/m is under 0.01 eV. The first transition at that point whose mean Kane energy is 1 eV or more lies 1.31 eV higher.", "Some polarisation reaches 1 per μm at 6.13 eV, and at 6.58 eV all of them do, a spread of 0.44 eV. By axis, it is first reached at 6.58 eV across c and 6.13 eV along c.", "Up to 13 eV, the mean ε₂, smoothed by 0.1 eV, has peaks of 3.0 at 8.5 eV and 3.0 at 9.5 eV.", "The onsets share the error of HSE06's gap. In our tests on crystals other than halides to which it gave 4 to 6 eV, HSE06 missed 14 measured band gaps by 0.4 eV on average, nearly always too narrow, and 28 edges of absorption by as much, either way."]}, "run_times": {"this_property": ["HSE06 single point with band energies (11 atoms, 25 k-points, bands at 3 k-points): 11 s on 16 vCPUs (Intel Xeon).", "r²SCAN single point with independent-particle optics, 2 runs (11 atoms, 108 k-points): 9 s (1 k-point for the optics, 31 empty bands) and 11 min (48 empty bands, k·p interpolation between the k-points) on 4 vCPUs.", "Together these used 47 vCPU-minutes."]}}